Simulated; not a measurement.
{"formula": "SrPdSnGe2", "space_group": "I4mm", "property": "orbital make-up of the electronic states", "method": {"name": "r²SCAN, with Löwdin's projections of the states", "program": "our DFT code", "known_error": "In our tests on 61 crystals, our DFT code and VASP agreed within 0.05 eV on a centre and 1 point on a share nine times in ten, but another choice of orbitals often changes a share by 10 to 60% of itself, and typically moves a centre by 0.1 eV, or by 0.3 for an early metal's d and 0.7 for a metal's p."}, "notes": ["Our DFT code projects the states on free atoms' orbitals, made orthogonal by Löwdin's method, and our own script averages over energy, so counts and shares are approximate.", "A shell's centre is the mean energy of the middle 80% of its filled states, over all its element's atoms, and its marks are the means around their 10% and 90% points. Its count includes its share of the bonds, so a formally empty shell has one too.", "Energies are from the Fermi level, and states are counted down to −12 eV, or −17 for Sn 5s, Sn 5p, Ge 4s and Ge 4p. A shell may have gaps between its marks, so its centre is a mean and needn't be a level. Weight in a distant band can pull a mark far out, and the centre too.", "Densities of states are of both spins, and are converged to about 5%, except beside narrow peaks and in dips. Those at the Fermi level are averaged over about 0.1 eV, so beside a steep edge they take in its tail.", "The rest of the states lies in shells that aren't named, such as most elements' outer s, or in no orbital, as between the atoms. Most metals' empty p shells aren't projected on, so their neighbours' counts and shares take in part of that weight.", "The empty d shell of Sr is projected on for the shares, and not for the counts.", "The d shell of Sr is wide enough to take in part of the neighbours' states, so its weight at the Fermi level can be too high.", "These states are calculated without spin–orbit coupling, which would split Sn 5p."], "values": {"filled_shells": {"Pd 4d": {"electrons_per_atom": 9.3, "centre_eV": -3.69, "lower_mark_eV": -5.0, "upper_mark_eV": -2.1}, "Sn 5s": {"electrons_per_atom": 1.5, "centre_eV": -7.46, "lower_mark_eV": -10.8, "upper_mark_eV": -2.9}, "Sn 5p": {"electrons_per_atom": 2.8, "centre_eV": -3.13, "lower_mark_eV": -8.2, "upper_mark_eV": -0.7}, "Ge 4s": {"electrons_per_atom": 1.6, "centre_eV": -8.23, "lower_mark_eV": -10.9, "upper_mark_eV": -2.1}, "Ge 4p": {"electrons_per_atom": 2.9, "centre_eV": -3.08, "lower_mark_eV": -7.0, "upper_mark_eV": -0.7}}, "states_at_the_fermi_level_per_eV_per_atom": 0.34, "mean_states_per_eV_per_atom_in_ranges_from_the_fermi_level": {"−1.5 to 0 eV": 0.42, "−0.3 to 0 eV": 0.38, "0 to 0.3 eV": 0.35, "0 to 1.5 eV": 0.27}, "shares_at_the_fermi_level_percent": {"Ge 4p": 44, "Sn 5p": 17, "Pd 4d": 12, "Sr 4d": 11, "Ge 4s": 7, "Sn 5s": 2, "the rest": 6}, "states_at_the_fermi_level_per_eV_per_atom_of_its_element": {"Sr 4d": 0.19, "Pd 4d": 0.21, "Sn 5s": 0.039, "Sn 5p": 0.3, "Ge 4s": 0.059, "Ge 4p": 0.38}}, "structure": {"cell": {"a": 4.649, "c": 10.48}, "sites": [["Sr", "2a", 0, 0, 0], ["Pd", "2a", 0, 0, 0.3496], ["Sn", "2a", 0, 0, 0.6025], ["Ge", "4b", 0, 0.5, 0.2554]], "relaxed_in": "r²SCAN", "starting_structure": "a calculated one from the Open Quantum Materials Database"}, "ground_state": {"method": "r²SCAN", "program": "our DFT code", "energy_above_hull_meV_per_atom": 31, "magnetic_order": "none"}, "notes_on_the_results": {"notes": ["Within 1.5 eV of the Fermi level the density of states, per eV and atom and averaged over about 0.1 eV, is highest (0.55) at −1.15 eV. Within 1.5 eV of the Fermi level it is lowest (0.18) at +0.90 eV."]}, "run_times": {"this_property": ["Our DFT code, r²SCAN single point with density of states, 2 runs (5 atoms, 9×9×9 k-mesh, 16×16×16 k-mesh for the density of states): 58 to 61 s each on 4 vCPUs (AMD EPYC).", "Of these, the runs added for the analysis of the shells (methods run: r²SCAN) used 3.9 vCPU-minutes.", "Of these, the runs added for the analysis of the Fermi level (methods run: r²SCAN) used 4.1 vCPU-minutes.", "A calculation may also rest on runs that weren't added for it."]}}